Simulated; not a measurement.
{"formula": "YAuO", "space_group": "P4/nmm", "property": "Bader charges", "method": {"name": "r²SCAN, with Bader's analysis of the density", "program": "our DFT code", "known_error": "In our tests on over 100 crystals, our DFT code's and VASP's mean charges of an element differed by 0.01 e in the median, and by about 0.3 e at most, in perchlorates, where our DFT code's match a calculation with all the electrons."}, "notes": ["A Bader charge is not an oxidation state: in a salt it's usually smaller, and in an alloy it also counts how the atoms share the space.", "Our own script averages the atoms' charges, and gives any maximum of the density on a bond between two like atoms of a non-metal or metalloid to those atoms.", "Electrons between the atoms, as in an electride, count as an atom's unless the density has a maximum there.", "The values leave out spin–orbit coupling."], "caution": "The crystal's structure or ground state is in some doubt; see the notes after the results.", "values": {"mean_charges_e": {"Y": 2.12, "Au": -0.7, "O": -1.42}, "mean_basin_volumes_Å3": {"Y": 13.3, "Au": 27.1, "O": 13.0}}, "structure": {"origin_choice": 2, "cell": {"a": 3.85, "c": 7.203}, "sites": [["Y", "2c", 0.25, 0.25, 0.1542], ["Au", "2c", 0.25, 0.25, 0.5792], ["O", "2a", 0.75, 0.25, 0]], "relaxed_in": "r²SCAN", "starting_structure": "a calculated one from the Alexandria database"}, "ground_state": {"method": "r²SCAN", "program": "our DFT code", "energy_above_hull_meV_per_atom": 49, "magnetic_order": "none"}, "notes_on_the_results": {"notes": ["The remaining notes are on the crystal's structure and ground state.", "The ground state's bands, in r²SCAN, touch or overlap only slightly, and that functional can close a real gap."]}, "run_times": {"this_property": ["Our DFT code, r²SCAN single point with Bader charges (6 atoms, 810 k-points): 9 s on 4 vCPUs (AMD EPYC)."]}}